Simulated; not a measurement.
{"formula": "La3SbS6", "space_group": "Cmc2_1", "property": "point defect", "of": {"defect": "Sb on La's site", "site": ["La", "8b", 0.186, 0.3979, 0.0814]}, "method": {"name": "DD-RSH-CAM supercell at one k-point, with the atoms held where r²SCAN+rVV10 left them after a search in PBEsol, and corrected for its size", "program": "VASP 6.6.1, with our DFT code for the band gap and the permittivities, and pydefect 0.10.1 for the correction"}, "notes": ["Charges from +2 to 0 were calculated, in a supercell of 60 atoms whose images lie 11.3 Å apart. There, at one mean-value k-point, away from Γ, VASP relaxed twelve defect structures with PBEsol, and then, with r²SCAN+rVV10, the best at each charge that the defect held. A relaxation stops, often at its first step in the second functional, once it is predicted to gain under 4 meV more in the first or 8 meV in the second, and that gain is counted. One that runs out of steps may have up to 50 meV left. The size correction (after Kumagai and Oba) uses a static permittivity of 14 to 35 by axis. Of two sites it is on the one that is lowest at a charge of +2, by 0.40 eV in PBEsol. Its other charges were started only there, and on another site its levels may differ.", "Only the nearest neighbours are listed, so longer bonds may be left out.", "The remaining notes are on the crystal's structure and ground state.", "The gap in r²SCAN+rVV10 is typically 20 to 30% too narrow, by our tests."], "caution": "Some of these results are doubtful; see the notes after them.", "values": {"host_band_gap_eV": 2.18, "stable_charges": [2, 1, 0], "further_charges_may_be_stable": true, "transition_levels": [{"charges": "+2/+1", "above_valence_band_eV": 0.56, "below_conduction_band_eV": 1.63}, {"charges": "+1/0", "above_valence_band_eV": 0.66, "below_conduction_band_eV": 1.52}]}, "structure": {"cell": {"a": 11.065, "b": 13.846, "c": 7.078}, "sites": [["La", "4a", 0, 0.0998, 0], ["La", "8b", 0.186, 0.3979, 0.0814], ["Sb", "4a", 0, 0.326, 0.6091], ["S", "4a", 0, 0.2699, 0.2306], ["S", "4a", 0, 0.4849, 0.8358], ["S", "8b", 0.162, 0.2412, 0.7846], ["S", "8b", 0.1638, 0.024, 0.2892]], "relaxed_in": "r²SCAN+rVV10", "starting_structure": "a calculated one from the Alexandria database"}, "ground_state": {"method": "r²SCAN+rVV10", "program": "our DFT code", "energy_above_hull_meV_per_atom": 49, "magnetic_order": "none"}, "notes_on_the_results": {"notes": ["VASP then ran DD-RSH-CAM on three of the defect's structures and on the perfect cell, with the atoms held. Those are the states that were stable in r²SCAN or might become so, and the hybrid hasn't tested any other charge. The valence-band top is the perfect cell's highest level, moved by r²SCAN's step from its k-point to the true top, and the gap of 2.2 eV is DD-RSH-CAM's by our DFT code. These values leave out spin–orbit coupling, which narrows the ground state's gap by 0.02 eV. DD-RSH-CAM's share of exact exchange falls from 100% at short range to 14% at long range, which is the inverse of the crystal's electronic permittivity, and is half way between at 0.4 Å.", "As the Fermi level rises through the gap, the defect's charge goes from +2 to +1, then 0. (+2/+1) lies 0.56 eV above the valence-band top and 1.63 eV below the conduction-band bottom. (+1/0) lies 0.66 eV above the valence-band top and 1.52 eV below the conduction-band bottom. No negative state was found to be stable in the gap.", "Counting from the valence-band top, the study from r²SCAN+rVV10's energies, in HSE06's gap of 2.0 eV, has (+2/+1) at 0.23 eV; (+1/0) at 0.29 eV. That puts (+2/+1) 1.75 eV and (+1/0) 1.70 eV below HSE06's conduction-band bottom.", "At a charge of +2, it has 6 S at 2.47 to 2.74 Å, where La had 7 S at 2.82 to 3.18 Å (of which 1 S is now 3.94 Å away), and lies 0.4 Å off the site. At a charge of +1, with one unpaired electron and 67% of the atoms' spin on three S and one Sb, it has 6 S at 2.56 to 2.85 Å, where La had 7 S at 2.82 to 3.18 Å (of which 1 S is now 3.90 Å away), and lies 0.4 Å off the site. At a charge of 0, it has 6 S at 2.68 to 2.92 Å, where La had 7 S at 2.82 to 3.18 Å (of which 1 S is now 3.84 Å away), and lies 0.4 Å off the site.", "Much of the conduction-band bottom lies on La, whose 4f levels r²SCAN+rVV10 misplaces, so the defect's levels are less sure than usual. No run was made at a negative charge, since the search stops where PBEsol shows no level of the defect's own for more electrons, so such a state isn't ruled out.", "The charge +1 is stable by only 0.05 eV, which is within this method's error, so it may not be stable at all. In the study in r²SCAN, the last hole at a charge of +2 and +1 is bound hardly more deeply, if at all, than one that traps itself in the perfect crystal, which gains 0.36 eV with its self-interaction avoided. So it may belong or pass to the host, and those charges may not be stable."], "on_the_method": {"known_error": "This sort of defect wasn't checked systematically, but donors' levels deeper than 0.1 eV were 0.4 eV from measured ones on average, and anion vacancies' 0.2 eV."}}, "run_times": {"this_property": ["Our DFT code, r²SCAN DFPT permittivity and Born charges with their ground state (20 atoms, 32 k-points, further k-points of its own for the field's response): 2.0 min on 4 vCPUs (Intel Xeon Platinum 8488C).", "Our DFT code, RPA@r²SCAN dielectric matrix at one q-point with its ground state (20 atoms, 2 k-points, 2,262 empty bands, 100 eV screening cutoff): 93 s on 16 vCPUs (AMD EPYC).", "Our DFT code, DD-RSH-CAM single point (20 atoms, 16 k-points): 1.9 min on 16 vCPUs (AMD EPYC).", "Our DFT code, DD-RSH-CAM's screened stand-in single point with band energies (20 atoms, 16 k-points, bands at 4 k-points): 4.3 min on 16 vCPUs (Intel Xeon).", "Our DFT code, r²SCAN single point (20 atoms, 16 k-points): 22 s on 4 vCPUs (AMD EPYC).", "Our DFT code, r²SCAN single point (20 atoms, 90 k-points): 33 s on 16 vCPUs (Intel Xeon).", "Our DFT code, r²SCAN single point with band energies, 2 runs (20 atoms, 16 k-points): 20 s (bands at 40 k-points) and 33 s (bands at 48 k-points) on 16 vCPUs (AMD EPYC).", "Our DFT code, HSE06 single point with band energies (20 atoms, 16 k-points, bands at 4 k-points): 3.6 min on 16 vCPUs (AMD EPYC).", "Our DFT code, r²SCAN single point with band energies (20 atoms, 36 k-points, bands at 4 k-points): 49 s on 4 vCPUs (Intel Xeon).", "Our DFT code, r²SCAN DFPT Γ-point phonons, permittivity and Born charges with their ground state (20 atoms, 32 k-points, further k-points of its own for the field's response): 68 s on 16 vCPUs (AMD EPYC).", "pydefect, finite-size charge corrections, 11 runs: 1 to 3 s each on 4 vCPUs (AMD EPYC), summing to 22 s.", "Its runs, timed or not, include those on the perfect crystal, and the semilocal search for the defect's structures."]}}